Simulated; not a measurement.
{"series": "on W(110), with half a layer of O in threefold hollows (2×1): M(NMe₂)₄ dissociates at its bond to NMe₂", "what_changes": "the central atom M", "about": "These values are gathered from the members' own records, and the series may have further members that aren't given here. A pair of members is compared in the methods that have both. The methods disagree on it if two put it in opposite orders, each by more than any stated margin, and it's otherwise too close to tell if one is within that margin. Signs are counted likewise. A percentage is null where the mean size is within the margin. Agreement between methods doesn't show that they're right.", "quantities": [{"quantity": "the barrier from the lowest earlier minimum on the surface to the saddle, in eV", "methods_and_checks": ["Plane-wave PAW DFT on slabs in the DFT code, with no zero-point terms. A learned potential proposed the structures, r²SCAN+rVV10 converged them, and any other method is a single point on those. This sort of step missed our check against measurements. Against 10 barriers from the gas to the dissociation of H₂, CH₄ and NH₃ on elemental metals, derived from experiments, r²SCAN+rVV10 was off by 0.34 eV on average (55% of their mean size), and too low in 9. Of 24 differences over 0.3 eV between those cases, r²SCAN+rVV10 had the right sign in 24, and was off by 0.26 eV (35%) on average. Most of the references are for a rigid face, where ours relaxes. That of H₂ on Ru is on the way in from the gas, where ours is a later saddle. No precursor was checked. RPBE has no dispersion term, so can put a state that dispersion binds, as it does a large adsorbed molecule, far too high. The methods' agreement is therefore also counted without it."], "members": [{"member": "Hf", "note": "Its own record lists a doubt. Its path starts with one bond already parted, for which no saddle was located.", "r²SCAN+rVV10": 0.03, "rev-vdW-DF2": 0.03, "RPBE": 0.06}, {"member": "Ti", "r²SCAN+rVV10": 0.12, "rev-vdW-DF2": 0.12, "RPBE": 0.18}], "agreement": {"margin": 0.03, "all methods but RPBE": {"on_each_member's_sign": {"agree": 1, "disagree": 0, "too_close_to_tell": 1}, "on_each_pair's_order": {"agree": 1, "disagree": 0}}, "all methods": {"on_each_member's_sign": {"agree": 1, "disagree": 0, "too_close_to_tell": 1}, "on_each_pair's_order": {"agree": 1, "disagree": 0}}, "rev-vdW-DF2 against r²SCAN+rVV10": {"on_each_member's_sign": {"agree": 1, "disagree": 0, "too_close_to_tell": 1}, "on_each_pair's_order": {"agree": 1, "disagree": 0}, "mean_difference": 0.0, "mean_absolute_difference_as_percent_of_the_mean_size": 0.0, "mean_absolute_difference_in_changes_between_members_as_percent_of_their_mean_size": 0.0}, "RPBE against r²SCAN+rVV10": {"on_each_member's_sign": {"agree": 1, "disagree": 0, "too_close_to_tell": 1}, "on_each_pair's_order": {"agree": 1, "disagree": 0}, "mean_difference": 0.045, "mean_absolute_difference_as_percent_of_the_mean_size": 60.0, "mean_absolute_difference_in_changes_between_members_as_percent_of_their_mean_size": 33.3}}}, {"quantity": "the largest rise on the whole way from the reactants to the products, any desorption included, in eV", "methods_and_checks": ["Plane-wave PAW DFT on slabs in the DFT code, with no zero-point terms. A learned potential proposed the structures, r²SCAN+rVV10 converged them, and any other method is a single point on those. This sort of step missed our check against measurements. Against 10 barriers from the gas to the dissociation of H₂, CH₄ and NH₃ on elemental metals, derived from experiments, r²SCAN+rVV10 was off by 0.34 eV on average (55% of their mean size), and too low in 9. Of 24 differences over 0.3 eV between those cases, r²SCAN+rVV10 had the right sign in 24, and was off by 0.26 eV (35%) on average. Most of the references are for a rigid face, where ours relaxes. That of H₂ on Ru is on the way in from the gas, where ours is a later saddle. No precursor was checked. RPBE has no dispersion term, so can put a state that dispersion binds, as it does a large adsorbed molecule, far too high. The methods' agreement is therefore also counted without it."], "members": [{"member": "Hf", "note": "Its own record lists a doubt. Its path starts with one bond already parted, for which no saddle was located.", "r²SCAN+rVV10": 0.03, "rev-vdW-DF2": 0.03, "RPBE": 1.03}, {"member": "Ti", "r²SCAN+rVV10": 0.12, "rev-vdW-DF2": 0.12, "RPBE": 2.0}], "agreement": {"margin": 0.03, "all methods but RPBE": {"on_each_member's_sign": {"agree": 1, "disagree": 0, "too_close_to_tell": 1}, "on_each_pair's_order": {"agree": 1, "disagree": 0}}, "all methods": {"on_each_member's_sign": {"agree": 1, "disagree": 0, "too_close_to_tell": 1}, "on_each_pair's_order": {"agree": 1, "disagree": 0}}, "rev-vdW-DF2 against r²SCAN+rVV10": {"on_each_member's_sign": {"agree": 1, "disagree": 0, "too_close_to_tell": 1}, "on_each_pair's_order": {"agree": 1, "disagree": 0}, "mean_difference": 0.0, "mean_absolute_difference_as_percent_of_the_mean_size": 0.0, "mean_absolute_difference_in_changes_between_members_as_percent_of_their_mean_size": 0.0}, "RPBE against r²SCAN+rVV10": {"on_each_member's_sign": {"agree": 1, "disagree": 0, "too_close_to_tell": 1}, "on_each_pair's_order": {"agree": 1, "disagree": 0}, "mean_difference": 1.44, "mean_absolute_difference_as_percent_of_the_mean_size": 1920.0, "mean_absolute_difference_in_changes_between_members_as_percent_of_their_mean_size": 977.8}}}, {"quantity": "the saddle's energy from the gas, in eV", "methods_and_checks": ["Plane-wave PAW DFT on slabs in the DFT code, with no zero-point terms. A learned potential proposed the structures, r²SCAN+rVV10 converged them, and any other method is a single point on those. This sort of step missed our check against measurements. Against 10 barriers from the gas to the dissociation of H₂, CH₄ and NH₃ on elemental metals, derived from experiments, r²SCAN+rVV10 was off by 0.34 eV on average (55% of their mean size), and too low in 9. Of 24 differences over 0.3 eV between those cases, r²SCAN+rVV10 had the right sign in 24, and was off by 0.26 eV (35%) on average. Most of the references are for a rigid face, where ours relaxes. That of H₂ on Ru is on the way in from the gas, where ours is a later saddle. No precursor was checked. RPBE has no dispersion term, so can put a state that dispersion binds, as it does a large adsorbed molecule, far too high. The methods' agreement is therefore also counted without it."], "members": [{"member": "Hf", "note": "Its own record lists a doubt. Its path starts with one bond already parted, for which no saddle was located.", "r²SCAN+rVV10": -3.02, "rev-vdW-DF2": -2.43, "RPBE": 1.03}, {"member": "Ti", "r²SCAN+rVV10": -1.86, "rev-vdW-DF2": -1.34, "RPBE": 2.0}], "agreement": {"margin": 0.03, "all methods but RPBE": {"on_each_member's_sign": {"agree": 2, "disagree": 0}, "on_each_pair's_order": {"agree": 1, "disagree": 0}}, "all methods": {"on_each_member's_sign": {"agree": 0, "disagree": 2}, "on_each_pair's_order": {"agree": 1, "disagree": 0}}, "rev-vdW-DF2 against r²SCAN+rVV10": {"on_each_member's_sign": {"agree": 2, "disagree": 0}, "on_each_pair's_order": {"agree": 1, "disagree": 0}, "mean_difference": 0.555, "mean_absolute_difference_as_percent_of_the_mean_size": 22.7, "mean_absolute_difference_in_changes_between_members_as_percent_of_their_mean_size": 6.0}, "RPBE against r²SCAN+rVV10": {"on_each_member's_sign": {"agree": 0, "disagree": 2}, "on_each_pair's_order": {"agree": 1, "disagree": 0}, "mean_difference": 3.96, "mean_absolute_difference_as_percent_of_the_mean_size": 162.1, "mean_absolute_difference_in_changes_between_members_as_percent_of_their_mean_size": 16.4}}}, {"quantity": "the reaction energy, in eV", "methods_and_checks": ["Plane-wave PAW DFT on slabs in the DFT code, with no zero-point terms. A learned potential proposed the structures, r²SCAN+rVV10 converged them, and any other method is a single point on those. This sort of step missed our check against measurements. Against 10 barriers from the gas to the dissociation of H₂, CH₄ and NH₃ on elemental metals, derived from experiments, r²SCAN+rVV10 was off by 0.34 eV on average (55% of their mean size), and too low in 9. Of 24 differences over 0.3 eV between those cases, r²SCAN+rVV10 had the right sign in 24, and was off by 0.26 eV (35%) on average. Most of the references are for a rigid face, where ours relaxes. That of H₂ on Ru is on the way in from the gas, where ours is a later saddle. No precursor was checked. RPBE has no dispersion term, so can put a state that dispersion binds, as it does a large adsorbed molecule, far too high. The methods' agreement is therefore also counted without it."], "members": [{"member": "Hf", "note": "Its own record lists a doubt.", "r²SCAN+rVV10": -3.62, "rev-vdW-DF2": -3.05, "RPBE": 0.25}, {"member": "Ti", "r²SCAN+rVV10": -3.3, "rev-vdW-DF2": -2.76, "RPBE": 0.57}], "agreement": {"margin": 0.03, "all methods but RPBE": {"on_each_member's_sign": {"agree": 2, "disagree": 0}, "on_each_pair's_order": {"agree": 1, "disagree": 0}}, "all methods": {"on_each_member's_sign": {"agree": 0, "disagree": 2}, "on_each_pair's_order": {"agree": 1, "disagree": 0}}, "rev-vdW-DF2 against r²SCAN+rVV10": {"on_each_member's_sign": {"agree": 2, "disagree": 0}, "on_each_pair's_order": {"agree": 1, "disagree": 0}, "mean_difference": 0.555, "mean_absolute_difference_as_percent_of_the_mean_size": 16.0, "mean_absolute_difference_in_changes_between_members_as_percent_of_their_mean_size": 9.4}, "RPBE against r²SCAN+rVV10": {"on_each_member's_sign": {"agree": 0, "disagree": 2}, "on_each_pair's_order": {"agree": 1, "disagree": 0}, "mean_difference": 3.87, "mean_absolute_difference_as_percent_of_the_mean_size": 111.8, "mean_absolute_difference_in_changes_between_members_as_percent_of_their_mean_size": 0.0}}}]}